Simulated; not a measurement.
{"subject": "Diffusion of Be along the coincidence interface of Cu(111) with β-Si3N4(0001)", "series": ["Solutes and the host's own atoms diffusing along the coincidence interface of Cu(111) with β-Si3N4(0001), in which the moving element changes", "Diffusion of Be along interfaces of Cu (fcc), in which the liner or cap changes"], "method": "Plane-wave PAW r²SCAN, at a cutoff of 510 eV, with no spin–orbit coupling, zero-point energy, tunnelling or entropy. The periodic cell has 116 sites and one defect, 7.6 Å from its images. Its size is fixed, as are the atoms at its second interface, 14.0 Å away through the Cu and 11.9 Å on the other side. The perfect crystal's cell has 108 sites, and meshes that are about as dense. A learned potential proposed the defect's forms and the hops between them, some of several atoms at once, from 4.5 Å into the Cu, where heights are negative, to 1.0 Å beyond the interface. The guest wasn't tried on the sites of the Si3N4 or inside that, where it may lie lower. An optimiser of ours then relaxed on r²SCAN's forces the forms that might be lowest, and the forms and saddles of the lowest routes, aiming at 0.03 eV/Å, on 6 k-points and with a Gaussian smearing of 0.25 eV. Those runs had no spin. It passed by those of the host's hops that the potential, corrected by the case's DFT results, put about 0.3 eV or more under their route's top. Hops in which atoms pass from site to site in a ring round the cell were left out. Each relaxed hop was traced from end to end, in steps that move no atom by more than about 1 Å, so a short one may have no points but its ends and its top. No frequencies were calculated. Each energy is a single point on 42 k-points, with a search for lower electronic states, extrapolated from a smearing of 0.15 eV. There the program solves a few k-points and interpolates to the rest, and the search's trials take a coarser mesh. The other methods are such single points on r²SCAN's deciding structures, on 42 k-points, scaled to their own volume of Cu: PBEsol (480 eV, lengths × 0.9964) and RPBE (480 eV, lengths × 1.0269). Lengths, charges and moments are r²SCAN's. A route is a chain of hops that carries Be on without end, at least partly along the named direction, and its migration barrier is its highest point over that defect's lowest form. A guest and its vacancy or extra atom travel together, within about half the cell's width, so routes on which they part are left out. Each activation energy counts from the lowest state in its own cell, so where the interface binds the mover it can have a higher one than the crystal and still carry more. An activation energy adds the cost of forming that defect from the lowest state of Be in the same cell, with the host's atoms taken from or given to the perfect crystal.", "known_errors": "In random cases without a gap, a second search, twice as hard and on another potential, changed the easiest direction's value by 0.03 eV on average (2% of the mean value), and by over 0.1 eV in 4 of 32, and the other direction's by 0.02 eV on average (1% of the mean value), and by over 0.1 eV in 3 of 32. In tests, mostly of metals' grain boundaries, a new search in a cell of about twice the area changed the easiest direction's value by 0.15 eV on average (8% of the mean value), and by over 0.1 eV in 7 of 12, and the other direction's by 0.13 eV on average (6% of the mean value), and by over 0.1 eV in 3 of 11. One ordered boundary or interface at 0 K isn't a real one, which is more disordered and has many routes.", "lab_check": "This sort missed its lab check, of activation energies along wires' interfaces. Differences between liners or caps were off by 0.39 eV, or 128% of their measured size. Real liners and caps are often amorphous, and ours are crystals.", "clean_interface": {"method": "r²SCAN", "surface_cells_of_wire_and_partner": [9, 1], "angle_between_their_shortest_lattice_vectors_deg": 0.0, "wire_strain_percent": 0, "partner_principal_strains_percent": [-0.3, -0.3], "wire_thickness_A": 14.0, "partner_thickness_A": 11.8, "wire_atoms_in_a_full_layer": 9, "wire_atoms_added_at_the_interface": -3, "wires_outer_layers": [{"atoms": 6, "spacing_from_the_partners_first_layer_A": 1.36}], "pairs_across_the_interface": {"Cu-N": {"shortest_A": 2.0, "within_2.44_A": {"pairs_per_nm2": 12.0, "mean_A": 2.01}}, "Cu-Si": {"shortest_A": 2.43, "within_2.92_A": {"pairs_per_nm2": 12.0, "mean_A": 2.51}}}, "work_of_parting_one_layer_within_the_wire_J_m2": 2.68, "found_by": "learned potentials' searches over translations and the number of the wire's atoms, with the lowest forms relaxed in r²SCAN. The orientation and termination were chosen, and the interface was kept sharp."}, "in_the_perfect_crystal": [{"defect": "Be on a site", "searched": {"PET-MAD": {"starts": 5, "forms": 1}, "r²SCAN": {"forms": 1}}, "forms": [{"form": "A", "Be": {"neighbours_A": {"Cu": [2.49, 2.49, 2.49, 2.49, 2.49, 2.49, 2.49, 2.49, 2.5, 2.5, 2.5, 2.5]}, "next_atom_beyond_those_A": 3.58, "Voronoi_volume_A3": 11.0, "from_the_nearest_Cu_site_A": 0.0, "Bader_charge_e": 1.26}, "over_the_lowest_form_eV": {"r²SCAN": 0.0}}], "lowest_form_over_the_lowest_state_of_Be_here_eV": {"r²SCAN": 0.0, "PBEsol": 0.0, "RPBE": 0.0}}, {"defect": "Be in place of Cu, with one Cu vacancy", "searched": {"PET-MAD": {"starts": 20, "forms": 4, "paths": 6}, "r²SCAN": {"forms": 4, "paths": 2}}, "forms": [{"form": "A", "Be": {"neighbours_A": {"Cu": [2.48, 2.48, 2.48, 2.48, 2.48, 2.48, 2.49, 2.49, 2.51, 2.51, 2.51, 2.51]}, "next_atom_beyond_those_A": 3.57, "Voronoi_volume_A3": 10.9, "from_the_nearest_Cu_site_A": 0.02, "Bader_charge_e": 1.27}, "emptiest_Cu_site_before_it_was_emptied": {"neighbours_A": {"Cu": [2.53, 2.53, 2.53, 2.53, 2.53, 2.53, 2.53, 2.53, 2.53, 2.53, 2.53, 2.53]}, "next_atom_beyond_those_A": 3.58, "Voronoi_volume_A3": 11.4}, "nearest_atom_to_that_site_now_A": 2.49, "Be_to_that_A": 3.55, "over_the_lowest_form_eV": {"r²SCAN": 0.0}}, {"form": "B", "Be": {"neighbours_A": {"Cu": [2.49, 2.49, 2.49, 2.49, 2.49, 2.49, 2.5, 2.5, 2.5, 2.5, 2.5, 2.52]}, "next_atom_beyond_those_A": 3.57, "Voronoi_volume_A3": 11.0, "from_the_nearest_Cu_site_A": 0.01, "Bader_charge_e": 1.26}, "emptiest_Cu_site_before_it_was_emptied": {"neighbours_A": {"Cu": [2.53, 2.53, 2.53, 2.53, 2.53, 2.53, 2.53, 2.53, 2.53, 2.53, 2.53, 2.53]}, "next_atom_beyond_those_A": 3.58, "Voronoi_volume_A3": 11.4}, "nearest_atom_to_that_site_now_A": 2.49, "Be_to_that_A": 5.06, "over_the_lowest_form_eV": {"r²SCAN": 0.02}}, {"form": "C", "Be": {"neighbours_A": {"Cu": [2.45, 2.46, 2.46, 2.46, 2.46, 2.48, 2.48, 2.49, 2.49, 2.49, 2.49]}, "next_atom_beyond_those_A": 3.54, "Voronoi_volume_A3": 11.4, "from_the_nearest_Cu_site_A": 0.06}, "emptiest_Cu_site_before_it_was_emptied": {"neighbours_A": {"Cu": [2.53, 2.53, 2.53, 2.53, 2.53, 2.53, 2.53, 2.53, 2.53, 2.53, 2.53, 2.53]}, "next_atom_beyond_those_A": 3.58, "Voronoi_volume_A3": 11.4}, "nearest_atom_to_that_site_now_A": 2.45, "Be_to_that_A": 2.59, "over_the_lowest_form_eV": {"r²SCAN": 0.04}}], "lowest_form_over_the_lowest_state_of_Be_here_eV": {"r²SCAN": 1.15, "PBEsol": 1.24, "RPBE": 0.99}, "main_hops": [{"hop": 1, "between_forms": ["C", "C"], "atoms_that_move_A": [["Be", 2.64]], "Be_at_the_top": {"neighbours_A": {"Cu": [2.23, 2.23, 2.23, 2.23, 2.72, 2.72, 2.72, 2.72]}, "next_atom_beyond_those_A": 3.32, "Voronoi_volume_A3": 13.6, "Bader_charge_e": 1.48}, "top_over_its_two_ends_eV": {"r²SCAN": [0.61, 0.61]}, "top_over_the_lowest_form_eV": {"r²SCAN": 0.65}}, {"hop": 2, "between_forms": ["C", "C"], "atoms_that_move_A": [["Cu", 2.38]], "Cu_at_the_top": {"neighbours_A": {"Be": [2.24], "Cu": [2.31, 2.35, 2.42, 2.6, 2.61, 2.83, 2.83]}, "next_atom_beyond_those_A": 3.14, "Voronoi_volume_A3": 14.2, "Bader_charge_e": -0.2}, "top_over_its_two_ends_eV": {"r²SCAN": [0.61, 0.61]}, "top_over_the_lowest_form_eV": {"r²SCAN": 0.65}}], "lowest_route_in_any_direction": {"hops_in_a_repeat": 4, "repeat_A": 2.53, "highest_hop": 2, "migration_barrier_eV": {"r²SCAN": 0.65, "PBEsol": 0.65, "RPBE": 0.58}}}, {"defect": "Be as an interstitial, or on a site beside an interstitial Cu atom", "searched": {"PET-MAD": {"starts": 46, "forms": 3, "paths": 26}, "r²SCAN": {"forms": 2, "paths": 1}}, "forms": [{"form": "A", "Be": {"neighbours_A": {"Cu": [2.01, 2.01, 2.02, 2.02, 2.02, 2.03]}, "next_atom_beyond_those_A": 3.02, "Voronoi_volume_A3": 8.2, "from_the_nearest_Cu_site_A": 1.73, "Bader_charge_e": 1.42}, "over_the_lowest_form_eV": {"r²SCAN": 0.0}}, {"form": "B", "Be": {"neighbours_A": {"Cu": [1.99, 1.99, 2.0, 2.05, 2.06, 2.07]}, "next_atom_beyond_those_A": 2.79, "Voronoi_volume_A3": 8.2, "from_the_nearest_Cu_site_A": 1.64, "Bader_charge_e": 1.43}, "over_the_lowest_form_eV": {"r²SCAN": 0.0}}], "lowest_form_over_the_lowest_state_of_Be_here_eV": {"r²SCAN": 2.03, "PBEsol": 2.07, "RPBE": 1.68}, "main_hops": [{"hop": 1, "between_forms": ["B", "B"], "atoms_that_move_A": [["Be", 2.3]], "Be_at_the_top": {"neighbours_A": {"Cu": [1.89, 1.89, 2.2, 2.2, 2.2, 2.21]}, "next_atom_beyond_those_A": 2.77, "Voronoi_volume_A3": 8.7, "Bader_charge_e": 1.43}, "top_over_its_two_ends_eV": {"r²SCAN": [0.57, 0.57]}, "top_over_the_lowest_form_eV": {"r²SCAN": 0.57}}], "lowest_route_in_any_direction": {"hops_in_a_repeat": 1, "repeat_A": 2.53, "highest_hop": 1, "migration_barrier_eV": {"r²SCAN": 0.57, "PBEsol": 0.58, "RPBE": 0.51}}}], "at_the_interface": [{"defect": "Be on a site", "searched": {"PET-MAD": {"starts": 21, "forms": 5}, "r²SCAN": {"forms": 2}}, "forms": [{"form": "A", "Be": {"height_A": -0.61, "neighbours_A": {"N": [1.67]}, "next_atom_beyond_those_A": 2.34, "Voronoi_volume_A3": 11.2, "from_the_nearest_Cu_site_A": 0.26, "Bader_charge_e": 1.44}, "over_the_lowest_form_eV": {"r²SCAN": 0.0}}], "lowest_form_over_the_lowest_state_of_Be_here_eV": {"r²SCAN": 0.0, "PBEsol": 0.0, "RPBE": 0.0}}, {"defect": "Be in place of Cu, with one Cu vacancy", "searched": {"PET-MAD": {"starts": 102, "forms": 69, "paths": 178}, "r²SCAN": {"forms": 11, "paths": 10, "further_tops_looked_at": 3}}, "forms": [{"form": "A", "Be": {"height_A": -0.67, "neighbours_A": {"N": [1.59]}, "next_atom_beyond_those_A": 2.32, "Voronoi_volume_A3": 12.1, "from_the_nearest_Cu_site_A": 0.48, "Bader_charge_e": 1.5}, "emptiest_Cu_site_before_it_was_emptied": {"height_A": -0.68, "neighbours_A": {"N": [2.01]}, "next_atom_beyond_those_A": 2.46, "Voronoi_volume_A3": 12.8}, "nearest_atom_to_that_site_now_A": 2.14, "Be_to_that_A": 2.15, "over_the_lowest_form_eV": {"r²SCAN": 0.0}}, {"form": "B", "Be": {"height_A": -2.94, "neighbours_A": {"Cu": [2.28, 2.32, 2.35, 2.38, 2.39, 2.39, 2.42, 2.5, 2.59]}, "next_atom_beyond_those_A": 3.33, "Voronoi_volume_A3": 12.4, "from_the_nearest_Cu_site_A": 0.29}, "emptiest_Cu_site_before_it_was_emptied": {"height_A": -2.75, "neighbours_A": {"Cu": [2.49, 2.49, 2.51, 2.51, 2.51, 2.51, 2.51, 2.51, 2.52, 2.56]}, "next_atom_beyond_those_A": 3.47, "Voronoi_volume_A3": 13.0}, "nearest_atom_to_that_site_now_A": 2.41, "Be_to_that_A": 2.73, "over_the_lowest_form_eV": {"r²SCAN": 0.79}}, {"form": "C", "Be": {"height_A": -2.93, "neighbours_A": {"Cu": [2.29, 2.32, 2.34, 2.36, 2.4, 2.42, 2.43, 2.44, 2.62]}, "next_atom_beyond_those_A": 3.34, "Voronoi_volume_A3": 12.4, "from_the_nearest_Cu_site_A": 0.26}, "emptiest_Cu_site_before_it_was_emptied": {"height_A": -2.75, "neighbours_A": {"Cu": [2.49, 2.49, 2.51, 2.51, 2.51, 2.51, 2.51, 2.51, 2.52, 2.56]}, "next_atom_beyond_those_A": 3.47, "Voronoi_volume_A3": 13.0}, "nearest_atom_to_that_site_now_A": 2.37, "Be_to_that_A": 2.68, "over_the_lowest_form_eV": {"r²SCAN": 0.8}}], "lowest_form_over_the_lowest_state_of_Be_here_eV": {"r²SCAN": 0.56, "PBEsol": 0.69, "RPBE": 0.44}, "main_hops": [{"hop": 1, "between_forms": ["one that isn't listed", "one that isn't listed"], "atoms_that_move_A": [["Cu", 3.19]], "Cu_at_the_top": {"height_A": -1.27, "neighbours_A": {"Be": [2.12], "Si": [2.26], "Cu": [2.33, 2.33]}, "next_atom_beyond_those_A": 2.62, "Voronoi_volume_A3": 15.2, "Bader_charge_e": -0.51}, "top_over_the_lowest_form_eV": {"r²SCAN": 1.49}}, {"hop": 2, "between_forms": ["one that isn't listed", "one that isn't listed"], "atoms_that_move_A": [["Be", 2.78]], "Be_at_the_top": {"height_A": -1.56, "neighbours_A": {"Cu": [2.25, 2.25, 2.39, 2.52], "Si": [2.65]}, "next_atom_beyond_those_A": 2.88, "Voronoi_volume_A3": 15.8, "Bader_charge_e": 1.39}, "top_over_the_lowest_form_eV": {"r²SCAN": 1.5}}, {"hop": 3, "between_forms": ["C", "B"], "atoms_that_move_A": [["Be", 2.89]], "Be_at_the_top": {"height_A": -2.98, "neighbours_A": {"Cu": [2.13, 2.16, 2.33, 2.42, 2.44]}, "next_atom_beyond_those_A": 3.2, "Voronoi_volume_A3": 15.8, "Bader_charge_e": 1.41}, "top_over_its_two_ends_eV": {"r²SCAN": [0.77, 0.78]}, "top_over_the_lowest_form_eV": {"r²SCAN": 1.57}}], "lowest_route_along_[-101]": {"hops_in_a_repeat": 15, "repeat_A": {"[-101]": 3.79, "[1-21]": 6.57}, "highest_hop": 3, "migration_barrier_eV": {"r²SCAN": 1.57, "PBEsol": 1.48, "RPBE": 1.58}}, "lowest_route_along_[1-21]": {"hops_in_a_repeat": 15, "repeat_A": {"[-101]": 3.79, "[1-21]": 6.57}, "highest_hop": 3, "migration_barrier_eV": {"r²SCAN": 1.57, "PBEsol": 1.48, "RPBE": 1.58}}}, {"defect": "Be as an interstitial, or on a site beside an interstitial Cu atom", "searched": {"PET-MAD": {"starts": 174, "forms": 28, "paths": 359}, "r²SCAN": {"forms": 5, "paths": 2, "further_tops_looked_at": 26}}, "forms": [{"form": "A", "Be": {"height_A": -1.19, "neighbours_A": {"N": [1.65]}, "next_atom_beyond_those_A": 2.2, "Voronoi_volume_A3": 11.5, "from_the_nearest_Cu_site_A": 2.12, "Bader_charge_e": 1.5}, "over_the_lowest_form_eV": {"r²SCAN": 0.0}}, {"form": "B", "Be": {"height_A": -0.62, "neighbours_A": {"N": [1.64]}, "next_atom_beyond_those_A": 2.21, "Voronoi_volume_A3": 11.1, "from_the_nearest_Cu_site_A": 0.35, "Bader_charge_e": 1.54}, "Cu_atom_farthest_off_a_site": {"height_A": -1.28, "neighbours_A": {"Si": [2.16], "Be": [2.21], "Cu": [2.22, 2.28, 2.35, 2.46, 2.59]}, "next_atom_beyond_those_A": 2.74, "Voronoi_volume_A3": 11.3, "from_the_nearest_Cu_site_A": 1.83}, "Be_to_that_A": 2.21, "host_atoms_well_off_their_sites": 1, "over_the_lowest_form_eV": {"r²SCAN": 0.5}}, {"form": "C", "Be": {"height_A": 0.94, "neighbours_A": {"N": [1.79, 1.79, 1.79]}, "next_atom_beyond_those_A": 2.36, "Voronoi_volume_A3": 10.4, "from_the_nearest_Cu_site_A": 2.18, "Bader_charge_e": 1.71}, "over_the_lowest_form_eV": {"r²SCAN": 1.31}}], "lowest_form_over_the_lowest_state_of_Be_here_eV": {"r²SCAN": 0.24, "PBEsol": 0.15, "RPBE": 0.1}, "main_hops": [{"hop": 1, "between_forms": ["B", "C"], "atoms_that_move_A": [["Be", 2.27], ["Cu", 1.93]], "Be_at_the_top": {"height_A": 0.96, "neighbours_A": {"N": [1.74, 1.79]}, "next_atom_beyond_those_A": 2.15, "Voronoi_volume_A3": 11.2, "Bader_charge_e": 1.68}, "top_over_its_two_ends_eV": {"r²SCAN": [0.99, 0.18]}, "top_over_the_lowest_form_eV": {"r²SCAN": 1.49}}], "lowest_route_along_[-101]": {"hops_in_a_repeat": 4, "repeat_A": {"[-101]": 7.59, "[1-21]": 0.0}, "highest_hop": 1, "migration_barrier_eV": {"r²SCAN": 1.49, "PBEsol": 1.48, "RPBE": 1.36}}, "lowest_route_along_[1-21]": {"hops_in_a_repeat": 4, "repeat_A": {"[-101]": 3.79, "[1-21]": 6.57}, "highest_hop": 1, "migration_barrier_eV": {"r²SCAN": 1.49, "PBEsol": 1.48, "RPBE": 1.36}}}], "result": {"in the perfect crystal": {"carried_in_r²SCAN_by": "Be in place of Cu, with one Cu vacancy", "activation_energy_eV": {"r²SCAN": 1.79, "PBEsol": 1.89, "RPBE": 1.58}}, "along [-101]": {"carried_in_r²SCAN_by": "Be as an interstitial, or on a site beside an interstitial Cu atom", "activation_energy_eV": {"r²SCAN": 1.73, "PBEsol": 1.64, "RPBE": 1.46}}, "along [1-21]": {"carried_in_r²SCAN_by": "Be as an interstitial, or on a site beside an interstitial Cu atom", "activation_energy_eV": {"r²SCAN": 1.73, "PBEsol": 1.64, "RPBE": 1.46}}, "segregation_energy_eV_negative_if_bound": {"r²SCAN": -0.5, "PBEsol": -0.51, "RPBE": -0.51}, "easiest_top_over_the_lowest_state_in_the_perfect_crystal_eV": {"r²SCAN": 1.22, "PBEsol": 1.13, "RPBE": 0.95}, "easiest_direction_less_the_perfect_crystal_eV": {"r²SCAN": -0.07, "PBEsol": -0.26, "RPBE": -0.12}, "agreement": "The methods agree on the sign. In r²SCAN, PBEsol and RPBE the activation energy is lower along the interface. They span 0.19 eV, or 73% of the largest.", "with_the_segregation_energy_counted": {"about": "That difference plus the segregation energy is the change in the activation energy of the flux of Be, while it's dilute and in equilibrium with the perfect crystal. A strongly bound one soon fills its sites, and then gains less.", "easiest_direction_less_the_perfect_crystal_eV": {"r²SCAN": -0.57, "PBEsol": -0.76, "RPBE": -0.63}, "agreement": "The methods agree on the sign. In r²SCAN, PBEsol and RPBE that flux has a lower activation energy along the interface. They span 0.19 eV, or 25% of the largest."}, "log10_rates": {"about": "The common logarithm of (kT/h) exp(−E/kT), per second, with that activation energy as E. The prefactor is assumed, and entropies and correlation are left out, so it may be off by a few powers of ten.", "at_100_C": {"easiest direction": {"r²SCAN": -10.5, "PBEsol": -9.3, "RPBE": -6.8, "spread": 3.7}, "perfect crystal": {"r²SCAN": -11.3, "PBEsol": -12.6, "RPBE": -8.4, "spread": 4.2}}, "at_400_C": {"easiest direction": {"r²SCAN": 0.2, "PBEsol": 0.9, "RPBE": 2.2, "spread": 2.0}, "perfect crystal": {"r²SCAN": -0.3, "PBEsol": -1.0, "RPBE": 1.3, "spread": 2.3}}}}, "structures": {"of": "Be as an interstitial, or on a site beside an interstitial Cu atom, at the interface, relaxed in r²SCAN", "cell_A": [[7.5849, 0.0, 0.0], [-3.7924, 6.5687, 0.0], [0.0, 0.0, 25.8632]], "interface_at_z_A": 12.93, "symbols": "Si Si Si N N N N Si Si Si N N N N Cu Cu Cu Cu Cu Cu Cu Cu Cu Si Si Si N N N N Si Si Si N N N N Si Si Si N N N N Si Si Si N N N N Si Si Si N N N N Si Si Si N N N N Cu Cu Cu Cu Cu Cu Cu Cu Cu Cu Cu Cu Cu Cu Cu Cu Cu Cu Cu Cu Cu Cu Cu Cu Cu Cu Cu Cu Cu Cu Cu Cu Cu Cu Cu Cu Cu Cu Cu Cu Cu Cu Cu Cu Cu Cu Cu Cu Cu Cu Cu Be", "lowest_form_A": [[0.22, 2.67, 22.4], [1.38, 5.42, 22.4], [-1.58, 5.06, 22.4], [0.01, 4.39, 22.44], [6.22, 1.98, 22.35], [2.78, 4.4, 22.35], [2.4, 0.21, 22.35], [3.6, 3.95, 23.8], [2.38, 1.15, 23.8], [5.42, 1.49, 23.8], [3.8, 2.2, 23.8], [-2.41, 4.61, 23.84], [1.02, 2.18, 23.84], [1.41, 6.37, 23.84], [2.53, 3.04, 25.83], [1.3, 5.21, 25.47], [3.7, 0.68, 25.83], [5.16, 2.87, 25.83], [3.75, 5.14, 25.85], [6.37, 0.77, 25.85], [0.07, 2.86, 25.47], [-1.35, 5.09, 25.47], [1.28, 0.68, 25.85], [0.3, 2.59, 13.63], [1.42, 5.54, 13.63], [-1.7, 5.04, 13.62], [0.0, 4.39, 13.38], [6.24, 2.06, 13.67], [2.7, 4.38, 13.67], [2.45, 0.16, 13.67], [3.57, 3.91, 15.09], [2.43, 1.15, 15.09], [5.39, 1.54, 15.09], [3.8, 2.2, 15.01], [-2.43, 4.6, 15.14], [1.03, 2.18, 15.14], [1.4, 6.39, 15.14], [0.2, 2.67, 16.57], [1.39, 5.42, 16.57], [-1.58, 5.08, 16.57], [0.0, 4.39, 16.5], [6.2, 1.98, 16.56], [2.79, 4.4, 16.56], [2.4, 0.23, 16.56], [3.6, 3.91, 18.01], [2.41, 1.17, 18.01], [5.38, 1.51, 18.01], [3.8, 2.2, 18.0], [-2.4, 4.62, 18.02], [1.01, 2.19, 18.02], [1.41, 6.36, 18.02], [0.2, 2.67, 19.48], [1.39, 5.42, 19.48], [-1.58, 5.07, 19.48], [0.01, 4.39, 19.47], [6.21, 1.96, 19.46], [2.79, 4.4, 19.46], [2.39, 0.23, 19.46], [3.6, 3.91, 20.91], [2.41, 1.17, 20.91], [5.38, 1.51, 20.91], [3.8, 2.2, 20.93], [-2.4, 4.62, 20.92], [1.01, 2.19, 20.93], [1.41, 6.36, 20.93], [3.8, 2.2, 1.98], [2.5, 4.42, 1.96], [1.26, 6.57, 1.94], [-1.21, 2.22, 1.96], [-2.51, 4.38, 1.94], [0.01, 0.01, 2.0], [1.27, 2.21, 1.94], [0.01, 4.39, 1.66], [-1.26, 6.53, 1.96], [5.07, 1.47, 4.0], [3.79, 3.67, 4.0], [2.52, 5.85, 4.01], [0.01, 1.48, 4.01], [-1.24, 3.67, 3.96], [-2.52, 5.84, 4.01], [2.53, 1.46, 4.0], [1.25, 3.67, 3.96], [0.01, 5.83, 3.96], [0.0, 2.93, 6.04], [-1.26, 5.12, 6.04], [1.26, 0.74, 6.06], [2.52, 2.93, 6.04], [1.27, 5.12, 6.04], [3.8, 0.73, 6.04], [5.06, 2.94, 6.04], [3.79, 5.13, 6.06], [6.33, 0.74, 6.06], [1.26, 2.19, 8.1], [-0.0, 4.39, 8.06], [2.51, 0.02, 8.11], [3.79, 2.2, 8.09], [2.54, 4.4, 8.11], [5.07, 0.02, 8.1], [6.32, 2.18, 8.11], [-2.54, 4.4, 8.1], [-0.0, 0.01, 8.16], [2.53, 1.49, 10.18], [-0.0, 5.86, 10.09], [5.03, 1.48, 10.18], [3.8, 3.65, 10.18], [2.51, 5.83, 10.24], [-0.02, 1.49, 10.24], [-1.27, 3.67, 10.09], [-2.51, 5.86, 10.24], [2.41, 3.01, 12.2], [6.24, 0.63, 12.24], [5.18, 2.99, 12.2], [3.93, 5.11, 12.25], [1.2, 0.87, 12.24], [3.78, 0.61, 12.2], [1.26, 3.66, 10.09], [-0.0, 4.4, 11.74]], "top_of_the_easiest_route_A": [[0.22, 2.67, 22.4], [1.38, 5.42, 22.4], [-1.58, 5.06, 22.4], [0.01, 4.39, 22.44], [6.22, 1.98, 22.35], [2.78, 4.4, 22.35], [2.4, 0.21, 22.35], [3.6, 3.95, 23.8], [2.38, 1.15, 23.8], [5.42, 1.49, 23.8], [3.8, 2.2, 23.8], [-2.41, 4.61, 23.84], [1.02, 2.18, 23.84], [1.41, 6.37, 23.84], [2.53, 3.04, 25.83], [1.3, 5.21, 25.47], [3.7, 0.68, 25.83], [5.16, 2.87, 25.83], [3.75, 5.14, 25.85], [6.37, 0.77, 25.85], [0.07, 2.86, 25.47], [-1.35, 5.09, 25.47], [1.28, 0.68, 25.85], [0.39, 2.59, 13.61], [1.13, 5.51, 13.58], [-1.7, 4.93, 13.59], [-0.07, 4.28, 13.56], [6.51, 1.61, 13.79], [2.75, 4.75, 13.76], [2.4, 0.09, 13.67], [3.54, 3.94, 15.1], [2.46, 1.13, 15.07], [5.39, 1.54, 15.11], [3.81, 2.23, 14.9], [-2.44, 4.59, 15.15], [1.12, 2.22, 15.17], [1.34, 6.39, 15.15], [0.23, 2.67, 16.57], [1.37, 5.42, 16.58], [-1.58, 5.07, 16.57], [-0.0, 4.38, 16.54], [6.22, 1.97, 16.57], [2.78, 4.41, 16.57], [2.42, 0.22, 16.55], [3.6, 3.92, 18.02], [2.42, 1.17, 18.01], [5.39, 1.52, 18.02], [3.8, 2.2, 17.97], [-2.41, 4.63, 18.02], [1.01, 2.18, 18.03], [1.41, 6.36, 18.03], [0.21, 2.67, 19.48], [1.39, 5.42, 19.48], [-1.58, 5.07, 19.48], [0.01, 4.39, 19.47], [6.21, 1.97, 19.47], [2.79, 4.4, 19.47], [2.4, 0.23, 19.46], [3.6, 3.92, 20.92], [2.41, 1.17, 20.92], [5.38, 1.51, 20.92], [3.8, 2.2, 20.92], [-2.4, 4.62, 20.92], [1.01, 2.18, 20.93], [1.41, 6.36, 20.93], [3.79, 2.19, 1.97], [2.49, 4.41, 1.96], [1.25, 6.56, 1.94], [-1.22, 2.21, 1.96], [-2.51, 4.38, 1.94], [0.0, 0.0, 2.0], [1.26, 2.21, 1.93], [0.0, 4.38, 1.66], [-1.27, 6.52, 1.96], [5.06, 1.46, 3.99], [3.78, 3.66, 3.99], [2.51, 5.84, 4.01], [-0.0, 1.47, 4.01], [-1.25, 3.67, 3.96], [-2.53, 5.84, 4.01], [2.51, 1.46, 3.99], [1.23, 3.66, 3.95], [-0.01, 5.82, 3.96], [-0.02, 2.93, 6.05], [-1.27, 5.11, 6.05], [1.25, 0.73, 6.05], [2.5, 2.92, 6.01], [1.24, 5.11, 6.04], [3.78, 0.72, 6.02], [5.05, 2.93, 6.02], [3.78, 5.11, 6.04], [6.31, 0.73, 6.04], [1.24, 2.18, 8.1], [-0.03, 4.38, 8.1], [2.51, 0.01, 8.1], [3.76, 2.19, 8.04], [2.51, 4.37, 8.08], [5.04, 0.0, 8.08], [6.29, 2.19, 8.1], [-2.56, 4.39, 8.09], [-0.02, 0.0, 8.1], [2.5, 1.48, 10.15], [1.21, 3.64, 10.12], [-0.0, 5.83, 10.12], [4.97, 1.47, 10.11], [3.76, 3.63, 10.12], [2.51, 5.78, 10.14], [-0.06, 1.48, 10.19], [-1.29, 3.67, 10.13], [-2.52, 5.87, 10.16], [2.42, 2.99, 12.17], [5.08, 2.94, 12.14], [3.96, 5.08, 12.14], [1.2, 0.84, 12.2], [3.72, 0.6, 12.21], [6.09, 0.6, 12.04], [6.95, -0.08, 13.9]]}, "run_times": ["search for forms and paths on the learned potential PET-MAD, 23 runs (107 to 117 atoms): 2 to 859 s each on 8 vCPUs (AMD EPYC, Intel Xeon).", "search for forms and paths on the learned potential PET-MAD, 3 runs (115 to 117 atoms): 29 to 2,423 s each on 16 vCPUs (AMD EPYC, Intel Xeon).", "force constants on the learned potential PET-MAD, from which DFT's optimiser starts, 15 runs (115 to 117 atoms): 42 to 185 s each on 8 vCPUs (AMD EPYC, Intel Xeon).", "r²SCAN relaxations of forms, paths and saddles in the DFT code, 21 runs (115 to 117 atoms): 10 to 107 s each on one H100.", "r²SCAN single point, with a search for lower electronic states, in the DFT code, 21 runs (107 to 117 atoms): 30 to 45 s each on one H100.", "PBEsol stresses of the perfect crystal, for its lattice, in the DFT code (1 atoms): 4 s on 16 vCPUs (AMD EPYC).", "PBEsol single point, with a search for lower electronic states, in the DFT code, 14 runs (107 to 117 atoms): 21 to 31 s each on one H100.", "RPBE stresses of the perfect crystal, for its lattice, in the DFT code (1 atoms): 5 s on 16 vCPUs (AMD EPYC).", "RPBE single point, with a search for lower electronic states, in the DFT code, 14 runs (107 to 117 atoms): 22 to 30 s each on one H100.", "r²SCAN single point, with a search for lower electronic states, in the DFT code (116 atoms): 39 s on one H200.", "PBEsol single point, with a search for lower electronic states, in the DFT code (116 atoms): 24 s on one H200.", "RPBE single point, with a search for lower electronic states, in the DFT code (116 atoms): 19 s on one H200.", "r²SCAN relaxations of forms, paths and saddles in the DFT code, 9 runs (107 to 109 atoms): 207 to 1,197 s each on 8 vCPUs (AMD EPYC 9755)."]}